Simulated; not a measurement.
{"formula": "PbBiF7", "space_group": "P2_1", "property": "refractive index and optical absorption", "method": {"name": "r²SCAN by independent particles, moved to HSE06's gap, without excitons, local fields, phonons or spin–orbit coupling", "program": "dft", "known_error": "In our tests on 54 crystals with direct gaps over 1.2 eV, it missed the refractive index measured below the gap by 3% on average, while Abbe numbers were about a quarter too high, and absorption near the edge was often only half the measured."}, "notes": ["If p, d or f levels of Pb and Bi form a band edge, spin–orbit coupling mixes them, which can brighten a weak or forbidden transition, though not one that parity forbids, and can shrink the spread between polarisations.", "The onsets share the error of HSE06's gap. In our tests on 150 semiconductors to which it gave 1 to 4 eV, HSE06 missed the measured gap by 0.3 eV on average, and was up to about 1 eV too narrow in ionic ones.", "Coordinates of k are in the reciprocal axes of the conventional cell.", "The remaining notes are on the crystal's structure and ground state.", "The gap of a halide in r²SCAN is typically 25 to 35% too narrow, by our tests."], "caution": "Some of these results are doubtful; see the notes after them.", "structure": {"cell": {"a": 6.22, "b": 5.734, "c": 8.472, "beta": 101.46}, "sites": [["Pb", "2a", 0.196, 0, 0.2753], ["Bi", "2a", 0.3389, 0.9874, 0.8171], ["F", "2a", 0.01, 0.2127, 0.7351], ["F", "2a", 0.0852, 0.6985, 0.7289], ["F", "2a", 0.132, 0.9952, 0.0238], ["F", "2a", 0.2528, 0.9922, 0.5223], ["F", "2a", 0.3636, 0.3175, 0.274], ["F", "2a", 0.4836, 0.8147, 0.2852], ["F", "2a", 0.4535, 0.6761, 0.9731]], "relaxed_in": "r²SCAN", "starting_structure": "a guess, made by putting other elements into another crystal's structure, and relaxing or resizing it with learned potentials"}, "values": {"refractive_index_at_long_wavelengths": 1.71, "electronic_permittivity": 2.91, "refractive_index_at_589_nm": 1.76, "refractive_index_at_589_nm_by_polarisation": {"along b": 1.74, "at 30° from a": 1.75, "at 41° from c": 1.78}, "birefringence_at_long_wavelengths": 0.031, "birefringence_at_589_nm": 0.04, "abbe_number": 17, "onset_of_direct_absorption_at_1_per_μm_eV": 3.59, "onset_above_band_gap_eV": 0.4, "onset_of_direct_absorption_at_10_per_μm_eV": 4.08, "direct_absorption_at_589_nm_per_μm": 0, "efficiency_of_an_ideal_solar_cell_0.5_μm_thick_by_direct_absorption_percent": 0.8}, "ground_state": {"method": "r²SCAN", "program": "dft", "energy_above_hull_meV_per_atom": 0, "magnetic_order": "none"}, "notes_on_the_results": {"notes": ["Every transition is moved up by 0.84 eV, which makes the least direct gap 3.59 eV, as in HSE06. The band gap in HSE06 is 3.19 eV, and without phonons nothing is absorbed between the two.", "The transition across r²SCAN's least direct gap, at a point near k = (0.37, 0, −0.27), is weak: its Kane energy 2|p|²/m is 0.82 eV, as a mean over polarisations. The first transition at that point whose mean Kane energy is 1 eV or more lies 0.58 eV higher.", "Some polarisation reaches 1 per μm at 3.59 eV, and at 3.88 eV all of them do, a spread of 0.29 eV. The first polarisation lies at 46° from c and the last along b, 90° apart.", "Up to 11 eV, the mean ε₂, smoothed by 0.1 eV, has peaks of 3.4 at 4.4 eV, 1.5 at 6.0 eV, 3.8 at 7.7 eV and 2.1 at 9.8 eV.", "Sunlight (AM1.5G) offers 1.1 mA/cm² above the band gap of 3.19 eV, of which a film 500 nm thick on a mirror, with no reflection at its front, absorbs 0.3 by direct transitions. With only the radiative loss of a perfect absorber with that gap, a film's efficiency would be 0.8%. With so indirect a gap a real film also absorbs with a phonon's help, as silicon does, and could be far more efficient.", "Spin–orbit coupling, which is left out, narrows the least direct gap by 0.16 eV, and may move the onsets by as much.", "The remaining notes are on the crystal's structure and ground state.", "Learned potentials relaxed some other structures of this formula and put them higher, and DFT didn't calculate them, so one may still be lower."]}, "run_times": {"this_property": ["HSE06 single point with band energies (18 atoms, 32 k-points, bands at 2 k-points): 28 s on 16 vCPUs (Intel Xeon).", "r²SCAN single point with independent-particle optics (18 atoms, 60 k-points, 30-point k-mesh for the optics, 139 bands, k·p interpolation between the k-points): 1.7 min on 4 vCPUs (Intel Xeon).", "r²SCAN single point with independent-particle optics (18 atoms, 60 k-points, 1 k-point for the optics, 31 empty bands): 70 s on 4 vCPUs (Intel Xeon).", "Together these used 19 vCPU-minutes."]}}